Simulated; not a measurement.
{"formula": "La2Pd2Si3", "space_group": "Cmcm", "property": "electric field gradients and quadrupole couplings", "method": {"name": "r²SCAN", "program": "our DFT code", "known_error": "In our tests on 74 crystals, 83 quadrupole couplings of various elements lay typically 10% from the measured ones, and within 25% four times in five, though small ones can be far off."}, "notes": ["The gradients are for atoms at rest. Vzz is the tensor's principal value of largest size. A coupling is the size of eQVzz/h, for the isotope's tabulated quadrupole moment Q (Stone, IAEA, INDC(NDS)-0833, 2021). A site's number counts its element's sites in the structure's order.", "The gradient at Pd is what is left of large parts that cancel. In our repeats of gradients over 0.3 × 10²¹ V/m² that passed our other checks, our DFT code's and VASP's sizes differed by over a quarter at 3 of 36 sites of Pd and 12 of 55 of Pt."], "caution": "Some of these results are doubtful; see the notes after them.", "values": {"sites": {"La1": {"Vzz_1e21_V_per_m2": -1.67, "asymmetry": 0.22, "Vzz_axis": "along c", "isotope": "139La", "quadrupole_coupling_size_MHz": 8.31, "highest_NQR_line_MHz": 1.77}, "La2": {"Vzz_1e21_V_per_m2": 4.72, "asymmetry": 0.63, "Vzz_axis": "along c", "isotope": "139La", "quadrupole_coupling_size_MHz": 23.5, "highest_NQR_line_MHz": 4.83}, "Pd": {"Vzz_1e21_V_per_m2": -2.72, "asymmetry": 0.77, "isotope": "105Pd", "quadrupole_coupling_size_MHz": 43.5, "highest_NQR_line_MHz": 11.9}, "Si1": {"Vzz_1e21_V_per_m2": 0.82, "asymmetry": 0.81}, "Si2": {"Vzz_1e21_V_per_m2": -2.66, "asymmetry": 0.68}}}, "structure": {"cell": {"a": 4.382, "b": 18.427, "c": 6.993}, "sites": [["La", "4c", 0, 0.0557, 0.25], ["La", "4c", 0, 0.8442, 0.25], ["Pd", "8f", 0, 0.3053, 0.5481], ["Si", "4c", 0, 0.2242, 0.25], ["Si", "8f", 0, 0.4417, 0.0744]], "relaxed_in": "r²SCAN", "starting_structure": "a calculated one from the Alexandria database"}, "ground_state": {"method": "r²SCAN", "program": "our DFT code", "energy_above_hull_meV_per_atom": 98, "magnetic_order": "none"}, "notes_on_the_results": {"notes": ["At Pd, Si1 and Si2, a coarser mesh of k-points may change the gradient by up to a quarter, or by 0.04 × 10²¹ V/m² where it is small.", "Where the asymmetry is near 1, Vzz's sign and axis say little."]}, "run_times": {"this_property": ["Our DFT code, r²SCAN single point with electric field gradients, 2 runs (14 atoms): 12 s (360 k-points) and 19 s (756 k-points) on 16 vCPUs."]}}